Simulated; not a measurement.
{"material": "amorphous SiO₂/largely crystalline HfO₂ with an oxide layer of 50% Nd and 50% W", "family": "dipole layers between amorphous silica and largely crystalline hafnia", "design": {"dopant": "W", "codopant": "Nd", "share": 50}, "added_cations_1e14_per_cm2": {"Nd": 3.63, "W": 3.63}, "method": "Learned potentials made this structure. NEP89 quenched the two films, and PET-MAD relaxed them, and then, with every mass set to 25 u, melted the middle of the stack at 5000 K, held it at 3200 K for 4.5 ps, cooled it to 1400 K in 9 ps and then to 100 K, and relaxed it. r²SCAN in our DFT code at 500 eV (PAW, Γ point, dipole correction) then relaxed it for up to 12 steps, towards 0.12 eV/Å. Atoms tagged 0 stayed where the potentials put them, and those tagged 2 moved as one body. The undoped stacks' and crystalline oxides' values were calculated beforehand in our DFT code, with the same PAW files. A threshold shift is the vacuum step of a blank, which is the same stack with a layer of HfO₂, less this stack's. The learned potential is poor for open 4f shells, so it melted La in place of Nd, and only the DFT relaxation tells the two apart. There Nd is trivalent, with its 4f electrons held in the core, so their levels are left out of the gap.", "check_against_measurements": "This method missed its check: for six elements, differences between mean shifts were 0.32 V off, where 0.25 was allowed and predicting no change gives 0.44. That supports a large change's direction, and not its size. The other quantities are unchecked. No measured shift was compared for Nd. No measured shift was compared for W.", "limits": "There is no silicon channel, gate metal or fixed charge, and the layer was put at the interface by hand. The potentials have no explicit long-range electrostatics. PET-MAD's energies favour large dipoles more than r²SCAN's do, so it probably exaggerates differences between layers. The slab's free faces can set its gap. The melt's height is fixed by an assumed volume for each oxide, which the added thickness mostly repeats.", "note": "This is one small glass. Its step scatters from glass to glass by 0.6 to 1.2 V, depending on the layer, so only the mean of many is a prediction. A state's shares are as our DFT code divides it among the atoms, and another division would give other shares.", "caution": "Some of these results are doubtful; see the notes after them.", "zero_of_the_shifts": "The blank only adds HfO₂ to HfO₂, which should shift nothing, yet its vacuum step lies 0.26 ± 0.05 V from that of the stack with no layer, for an unknown cause. So the zero of these shifts is unsure by about that much, and those from the blank were mostly more negative than the measured ones.", "threshold_shift_of_all_cells_V": {"mean": -0.322, "standard_error": 0.081, "cells": 128, "mean_from_the_stack_with_no_layer": -0.058}, "r2SCAN": {"vacuum_step_hafnia_less_silica_eV": -1.454, "slab_gap_eV": 3.468, "highest_filled_state_shares": {"O": 0.95, "Si": 0.0, "Hf": 0.04, "W": 0.01, "Nd": 0.01}, "lowest_empty_state_shares": {"O": 0.37, "Si": 0.0, "Hf": 0.07, "W": 0.53, "Nd": 0.02}, "threshold_shift_V": -0.165, "largest_force_left_eV_per_angstrom": 0.116, "dopants": {"Nd": {"effective_coordination_number": 5.02, "oxygen_bond_angstrom": 2.398, "share_of_its_oxygens_on_Si": 0.39, "share_of_its_oxygens_on_Hf": 0.52}, "W": {"effective_coordination_number": 4.24, "oxygen_bond_angstrom": 1.826, "share_of_its_oxygens_on_Si": 0.06, "share_of_its_oxygens_on_Hf": 0.5}}, "Si_O_Si_bridges": 42, "oxygens_on_one_Si": 12, "O_O_bonds": 0}, "structure_from_the_learned_potentials": {"cell_angstrom": [10.5, 10.5, 31.0], "elements": "O O O O O O Si Si O Si Si O Si Si O O O Si O O O O O Si O Si O O O O O O Si O O Si Si Si O Si O O O O Si O O O Si O O Si Si Si O Si O O O Si O Si O O O Si O O O Si O O O Hf O Hf O O Hf O O O O O Hf Hf O O O O O O Hf O Hf O O O O Hf O O O O O O Hf Hf Hf Hf O O Hf O O O Hf Hf O O O Hf O O O Hf Hf Hf O Hf O O O Hf Hf O O Hf O O O O O Hf O O W O O W O O O O O Nd O O Nd O Nd O O W O O O W O Nd", "tags": "01001011010111000000111110000110010111011001010100001110001000111111111121122112221212221211211211112221111212112222212221212222212112111211211111111111111111111111111111", "positions_angstrom": [[6.141, 8.973, 7.773], [10.36, 3.585, 12.662], [9.391, 1.949, 9.533], [10.166, 5.298, 6.727], [0.918, 7.607, 10.216], [6.963, 2.756, 8.885], [8.347, 3.206, 9.638], [10.453, 10.271, 12.573], [1.742, 6.793, 5.955], [4.237, 8.707, 10.955], [8.683, 5.002, 7.333], [9.186, 0.324, 11.647], [8.741, 3.565, 12.71], [4.045, 7.753, 17.843], [5.403, 3.307, 6.927], [3.148, 7.397, 8.131], [1.824, 9.548, 8.456], [3.17, 6.574, 6.727], [3.683, 3.306, 8.905], [4.172, 9.455, 9.522], [5.544, 9.005, 11.894], [7.926, 2.54, 13.606], [9.015, 6.989, 11.291], [3.296, 3.32, 10.504], [4.457, 7.318, 13.777], [0.199, 6.823, 6.477], [8.494, 9.266, 7.049], [4.538, 7.1, 5.998], [6.724, 8.22, 5.477], [3.905, 0.887, 13.345], [2.359, 4.391, 13.533], [7.877, 6.436, 7.111], [0.592, 8.653, 9.043], [1.856, 3.941, 10.948], [10.077, 9.801, 9.526], [9.056, 0.42, 10.01], [0.106, 7.293, 11.574], [5.699, 8.204, 13.34], [7.638, 0.006, 9.287], [7.753, 6.323, 12.03], [5.43, 0.531, 16.071], [3.407, 5.007, 6.978], [8.854, 4.558, 8.906], [0.77, 6.024, 12.271], [5.357, 8.448, 6.416], [8.304, 5.16, 13.084], [4.016, 9.436, 6.758], [3.33, 1.77, 11.02], [8.147, 7.855, 6.267], [7.968, 3.675, 6.647], [6.979, 1.038, 6.94], [7.304, 10.127, 7.76], [2.89, 0.61, 12.132], [5.127, 5.702, 10.405], [2.44, 0.94, 16.268], [4.506, 4.257, 7.894], [0.11, 7.644, 7.879], [5.345, 5.358, 8.807], [4.279, 7.077, 10.707], [3.329, 9.028, 8.206], [9.567, 7.525, 5.499], [6.842, 2.643, 7.275], [8.116, 3.467, 11.198], [10.012, 10.236, 14.13], [3.034, 9.519, 11.694], [9.744, 8.876, 15.071], [4.425, 4.393, 11.1], [5.083, 7.938, 16.662], [6.636, 5.878, 10.974], [1.241, 4.456, 12.396], [7.024, 7.236, 13.15], [0.219, 8.695, 12.352], [10.295, 3.648, 25.521], [1.544, 6.512, 21.398], [4.618, 7.807, 19.39], [10.294, 10.339, 23.995], [5.044, 9.22, 23.708], [0.084, 2.576, 21.019], [4.981, 6.687, 21.376], [5.043, 6.498, 23.509], [5.044, 3.969, 23.699], [6.792, 3.649, 25.518], [5.758, 2.939, 20.567], [8.544, 9.224, 23.702], [4.88, 1.34, 21.391], [6.794, 5.087, 23.989], [10.296, 6.455, 25.46], [10.292, 1.205, 25.472], [8.524, 8.206, 19.94], [1.543, 9.219, 23.704], [10.325, 0.096, 21.896], [7.601, 7.25, 16.489], [1.543, 7.746, 25.092], [3.235, 0.053, 21.914], [1.118, 7.432, 17.527], [8.545, 3.974, 23.706], [9.197, 7.481, 14.453], [10.138, 5.32, 21.793], [6.582, 7.984, 21.449], [6.972, 9.549, 20.092], [5.052, 1.248, 23.511], [8.544, 6.501, 23.506], [3.291, 8.895, 25.523], [8.288, 3.173, 20.472], [3.378, 5.369, 21.844], [10.322, 7.797, 21.663], [6.706, 9.132, 16.418], [1.544, 2.5, 25.097], [8.458, 6.788, 21.419], [5.043, 7.748, 25.095], [3.178, 2.429, 20.924], [1.474, 7.76, 19.739], [10.296, 5.085, 23.989], [3.294, 6.452, 25.464], [1.548, 6.496, 23.506], [10.292, 8.896, 25.519], [3.294, 10.333, 23.994], [10.303, 9.186, 20.164], [6.793, 6.455, 25.463], [6.794, 8.897, 25.521], [8.545, 1.253, 23.511], [3.173, 9.231, 20.092], [1.546, 3.967, 23.702], [3.108, 6.445, 17.538], [3.295, 3.646, 25.52], [3.295, 5.085, 23.99], [8.543, 7.751, 25.091], [5.045, 2.501, 25.093], [3.296, 1.204, 25.464], [8.797, 1.479, 21.405], [1.54, 1.246, 23.514], [3.259, 7.875, 21.574], [1.158, 5.825, 15.879], [6.794, 10.339, 23.996], [10.098, 4.326, 19.833], [6.88, 0.461, 21.739], [6.791, 5.395, 21.858], [8.544, 2.501, 25.098], [4.942, 10.349, 20.086], [8.343, 5.528, 19.767], [6.798, 1.206, 25.472], [2.898, 8.929, 17.951], [2.295, 3.802, 17.112], [1.587, 1.348, 21.423], [6.726, 9.789, 18.202], [0.199, 2.886, 15.655], [6.836, 4.282, 19.82], [1.263, 0.7, 12.359], [6.36, 5.344, 15.06], [0.581, 4.251, 16.71], [8.748, 0.232, 19.88], [8.69, 9.663, 16.068], [1.502, 4.944, 20.105], [0.645, 8.625, 15.852], [6.795, 3.865, 18.167], [0.228, 0.587, 16.975], [1.529, 0.039, 19.89], [9.019, 4.929, 15.937], [3.64, 5.504, 14.999], [0.082, 5.716, 18.126], [6.063, 1.207, 13.775], [10.408, 3.135, 18.217], [0.008, 9.091, 18.175], [7.958, 6.089, 15.179], [6.284, 9.356, 14.335], [5.341, 5.444, 19.752], [4.472, 2.994, 15.359], [4.06, 1.661, 16.467], [4.25, 2.106, 18.153], [3.432, 4.117, 19.264]]}, "structure_after_r2SCAN": {"cell_angstrom": [10.5, 10.5, 31.0], "elements": "O O O O O O Si Si O Si Si O Si Si O O O Si O O O O O Si O Si O O O O O O Si O O Si Si Si O Si O O O O Si O O O Si O O Si Si Si O Si O O O Si O Si O O O Si O O O Si O O O Hf O Hf O O Hf O O O O O Hf Hf O O O O O O Hf O Hf O O O O Hf O O O O O O Hf Hf Hf Hf O O Hf O O O Hf Hf O O O Hf O O O Hf Hf Hf O Hf O O O Hf Hf O O Hf O O O O O Hf O O W O O W O O O O O Nd O O Nd O Nd O O W O O O W O Nd", "tags": "01001011010111000000111110000110010111011001010100001110001000111111111121122112221212221211211211112221111212112222212221212222212112111211211111111111111111111111111111", "positions_angstrom": [[6.141, 8.973, 7.773], [10.312, 3.665, 12.718], [9.391, 1.949, 9.533], [10.166, 5.298, 6.727], [0.872, 7.636, 10.248], [6.963, 2.756, 8.885], [8.347, 3.21, 9.647], [10.444, 10.342, 12.577], [1.742, 6.793, 5.955], [4.198, 8.711, 10.961], [8.683, 5.002, 7.333], [9.186, 0.349, 11.638], [8.686, 3.659, 12.73], [3.95, 8.094, 17.998], [5.403, 3.307, 6.927], [3.148, 7.397, 8.131], [1.824, 9.548, 8.456], [3.17, 6.574, 6.727], [3.683, 3.306, 8.905], [4.172, 9.455, 9.522], [5.499, 8.982, 11.902], [7.849, 2.647, 13.626], [8.928, 7.148, 11.361], [3.272, 3.35, 10.504], [4.377, 7.453, 13.898], [0.199, 6.823, 6.477], [8.494, 9.266, 7.049], [4.538, 7.1, 5.998], [6.724, 8.22, 5.477], [3.867, 0.971, 13.315], [2.298, 4.562, 13.595], [7.877, 6.436, 7.111], [0.592, 8.653, 9.043], [1.853, 3.987, 11.014], [10.077, 9.801, 9.526], [9.056, 0.42, 10.006], [0.041, 7.375, 11.609], [5.606, 8.334, 13.413], [7.638, 0.006, 9.287], [7.673, 6.453, 12.093], [5.303, 0.789, 16.216], [3.407, 5.007, 6.978], [8.854, 4.558, 8.906], [0.666, 6.076, 12.274], [5.357, 8.448, 6.416], [8.229, 5.26, 13.108], [4.016, 9.436, 6.758], [3.283, 1.791, 10.97], [8.147, 7.855, 6.267], [7.968, 3.675, 6.647], [6.979, 1.038, 6.94], [7.304, 10.127, 7.76], [2.877, 0.655, 12.1], [5.096, 5.731, 10.405], [2.356, 1.238, 16.421], [4.506, 4.257, 7.894], [0.11, 7.644, 7.879], [5.345, 5.358, 8.807], [4.201, 7.079, 10.703], [3.329, 9.028, 8.206], [9.567, 7.525, 5.499], [6.842, 2.643, 7.275], [8.122, 3.53, 11.196], [9.99, 10.378, 14.142], [3.005, 9.559, 11.68], [9.632, 9.013, 15.071], [4.422, 4.404, 11.091], [4.978, 8.143, 16.789], [6.574, 5.989, 11.028], [1.196, 4.536, 12.438], [6.942, 7.332, 13.267], [0.224, 8.762, 12.409], [10.148, 4.205, 25.593], [1.41, 7.021, 21.458], [4.553, 8.302, 19.524], [10.147, 10.896, 24.067], [4.897, 9.777, 23.78], [-0.066, 3.072, 21.077], [4.853, 7.201, 21.447], [4.896, 7.055, 23.581], [4.898, 4.526, 23.771], [6.645, 4.206, 25.59], [5.572, 3.477, 20.646], [8.397, 9.781, 23.775], [4.74, 1.844, 21.451], [6.647, 5.644, 24.061], [10.149, 7.012, 25.533], [10.145, 1.762, 25.544], [8.39, 8.695, 19.992], [1.396, 9.776, 23.776], [10.173, 0.615, 21.961], [7.468, 7.441, 16.462], [1.396, 8.303, 25.164], [3.11, 0.573, 21.986], [1.035, 7.81, 17.648], [8.398, 4.53, 23.778], [9.137, 7.617, 14.466], [9.996, 5.854, 21.866], [6.462, 8.507, 21.543], [6.82, 10.025, 20.14], [4.905, 1.804, 23.583], [8.397, 7.058, 23.578], [3.144, 9.452, 25.595], [8.127, 3.685, 20.583], [3.256, 5.892, 21.904], [10.194, 8.332, 21.708], [6.578, 9.313, 16.469], [1.397, 3.056, 25.169], [8.33, 7.314, 21.483], [4.896, 8.305, 25.167], [3.02, 2.923, 20.974], [1.335, 8.241, 19.798], [10.149, 5.642, 24.061], [3.148, 7.009, 25.536], [1.401, 7.053, 23.578], [10.145, 9.453, 25.592], [3.147, 10.89, 24.066], [10.159, 9.705, 20.185], [6.646, 7.012, 25.536], [6.647, 9.454, 25.593], [8.398, 1.81, 23.584], [3.052, 9.731, 20.154], [1.399, 4.523, 23.774], [2.992, 6.78, 17.832], [3.148, 4.203, 25.592], [3.148, 5.642, 24.062], [8.396, 8.308, 25.163], [4.898, 3.058, 25.166], [3.15, 1.761, 25.536], [8.64, 1.971, 21.466], [1.393, 1.803, 23.586], [3.118, 8.403, 21.647], [1.161, 6.136, 15.976], [6.647, 10.896, 24.068], [9.968, 4.824, 19.926], [6.721, 0.98, 21.811], [6.646, 5.917, 21.923], [8.397, 3.058, 25.17], [4.808, 10.869, 20.118], [8.202, 6.031, 19.832], [6.651, 1.763, 25.544], [2.842, 9.309, 18.015], [2.221, 4.164, 17.279], [1.438, 1.845, 21.486], [6.639, 10.052, 18.218], [0.22, 3.173, 15.77], [6.696, 4.791, 19.899], [1.257, 0.759, 12.369], [6.256, 5.454, 15.121], [0.506, 4.579, 16.814], [8.567, 0.717, 19.951], [8.555, 9.836, 16.007], [1.372, 5.421, 20.197], [0.529, 8.889, 15.902], [6.662, 4.319, 18.26], [0.108, 0.783, 16.642], [1.412, 0.503, 19.989], [8.961, 5.149, 15.986], [3.51, 5.67, 15.089], [-0.037, 6.172, 18.176], [5.901, 1.455, 14.009], [10.238, 3.642, 18.303], [-0.066, 9.579, 18.199], [7.837, 6.237, 15.195], [6.127, 9.555, 14.376], [5.196, 5.941, 19.809], [4.351, 3.213, 15.413], [3.963, 1.966, 16.632], [4.168, 2.568, 18.267], [3.324, 4.593, 19.388]]}, "notes_on_the_results": {"known_limit": "Where our DFT code holds a lanthanide's 4f shell in the core, it uses pslibrary's PAW files with an added f projector. That projector was set by agreement with VASP, so a repeat in VASP isn't wholly independent. "}, "run_times": ["melt and quench of 2 cells with the learned potential PET-MAD, 64 runs (170 atoms): 2,180 to 5,684 s each on 4 vCPUs (AMD EPYC, Intel Xeon).", "r²SCAN relaxation in our DFT code, 128 runs (170 atoms): 143 to 1,262 s each on 16 vCPUs (AMD EPYC, Intel Xeon).", "HSE06 single point in our DFT code, 4 runs (170 atoms): 430 to 771 s each on 16 vCPUs (AMD EPYC, Intel Xeon)."]}